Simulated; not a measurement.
{"formula": "Rb3K2BaBr6", "space_group": "C2/m", "property": "relaxed structure and formation energy", "method": {"name": "r²SCAN+rVV10", "program": "dft"}, "notes": ["A learned potential took the relaxation's first steps, and DFT finished it. No distortion of lower symmetry was looked for, except any that an order of spins or orbitals brings, so the crystal may be unstable against one.", "The hull is built from a list of measured and predicted phases of these elements, in the same method. Most of those were relaxed by a learned potential and then loosely by DFT, which in a few left the potential's cell as it was.", "The states at the Fermi level are averaged over about 0.1 eV.", "A label such as Rb1 counts that element's sites, in the structure's order.", "The formation energy is relative to bcc Rb, bcc K, bcc Ba and solid Br₂.", "Our list of phases has no other structure of this formula, so none was compared."], "values": {"formation_energy_eV_per_atom": -1.915, "energy_above_hull_meV_per_atom": 57, "cohesive_energy_eV_per_atom": 3.2, "band_gap_eV": 0.0, "states_at_fermi_level_per_eV_per_atom": 0.3, "unenhanced_sommerfeld_coefficient_mJ_per_K2_per_mol_of_atoms": 0.7, "density_g_per_cm3": 3.43, "volume_Å3_per_atom": 38.38, "magnetic_order": "none", "dimensions_of_bonding": 3, "is_polar": false, "nearest_neighbours_Å": {"Ba–Br": 3.27, "K–Br": 3.28, "Rb–Br": 3.41}, "neighbours": {"Rb1": "6 Br (4 at 3.41 and 2 at 3.43 Å) [RbBr₆ octahedron, angles 85 to 95°]", "Rb2": "6 Br (2 at 3.41, 2 at 3.46 and 2 at 3.47 Å) [RbBr₆ octahedron, angles 83 to 96°]", "K": "6 Br (2 at 3.28, 1 at 3.29 and 3 at 3.35 Å) [KBr₆ octahedron]", "Ba": "6 Br (2 at 3.27 and 4 at 3.34 Å) [BaBr₆ octahedron]", "Br1": "1 Ba at 3.27 Å, 2 K at 3.35 Å and 3 Rb (1 at 3.46 and 2 at 3.47 Å)", "Br2": "3 K (2 at 3.28 and 1 at 3.29 Å) and 3 Rb (2 at 3.41 and 1 at 3.43 Å)", "Br3": "2 Ba at 3.34 Å, 1 K at 3.35 Å and 3 Rb (2 at 3.41 and 1 at 3.46 Å)"}, "lowest_mixture_of_other_formulas": [{"formula": "KBr", "space_group": "Fm-3m", "share_of_atoms": 0.333, "formation_energy_eV_per_atom": -1.979, "structure_is_from": "the Materials Project"}, {"formula": "RbBr", "space_group": "Pm-3m", "share_of_atoms": 0.333, "formation_energy_eV_per_atom": -1.985, "structure_is_from": "the Materials Project"}, {"formula": "Rb2BaBr4", "space_group": "I-42d", "share_of_atoms": 0.292, "formation_energy_eV_per_atom": -2.233, "structure_is_from": "the Materials Project"}, {"formula": "Ba", "share_of_atoms": 0.042}], "energy_above_that_mixture_meV_per_atom": 57}, "structure": {"cell": {"a": 20.886, "b": 4.618, "c": 9.847, "beta": 104.1}, "sites": [["Rb", "2a", 0, 0, 0], ["Rb", "4i", 0.332, 0, 0.6701], ["K", "4i", 0.3319, 0, 0.1615], ["Ba", "2c", 0, 0, 0.5], ["Br", "4i", 0.1613, 0, 0.5896], ["Br", "4i", 0.1694, 0, 0.0759], ["Br", "4i", 0.4972, 0, 0.2539]], "relaxed_in": "r²SCAN+rVV10", "before_relaxation": {"source": "a calculated one from the Alexandria database", "space_group": "C2/m", "cell": {"a": 21.482, "b": 4.819, "c": 10.014, "beta": 103.94}, "sites": [["Rb", "2a", 0, 0, 0], ["Rb", "4i", 0.3307, 0, 0.672], ["K", "4i", 0.3314, 0, 0.1601], ["Ba", "2c", 0, 0, 0.5], ["Br", "4i", 0.1586, 0, 0.5862], ["Br", "4i", 0.1693, 0, 0.076], ["Br", "4i", 0.498, 0, 0.2611]]}}, "notes_on_the_results": {"notes": ["Through its 6 Br, Ba shares edges with 2 Ba. That count leaves out Rb and K.", "The RbBr in the mixture lies 3 meV per atom below its usual form, which is in space group Fm-3m (COD 9009737).", "No moments survive from a start with parallel spins.", "Its Fermi level lies about 0.7 eV above a gap of about 4.7 eV, with 1 electron between them for every 12 atoms."], "on_the_method": {"known_error": "On compounds with a large volume per atom in our tests, it missed measured formation enthalpies by 0.06 eV per atom and volumes by 1.7% on average. Its competing phases and elements may have used any of our builds. Put on one zero, their energies agreed within 0.13 meV per atom in nine of ten, but about one magnetic run in fifty ended in another state."}}, "run_times": {"relaxation_and_ground_state": ["The learned potential PET-MAD, first guess at the structure, which DFT may not use (12 atoms): 16 s on 4 vCPUs (Intel Xeon).", "r²SCAN+rVV10 single point (12 atoms, 24 k-points, spin-polarised): 22 s on 4 vCPUs (Intel Xeon).", "r²SCAN+rVV10 single point, 2 runs (12 atoms, 80 k-points, light settings): 7 s and 8 s (spin-polarised) on 16 vCPUs (Intel Xeon).", "r²SCAN+rVV10 relaxation, 2 runs (12 atoms): 28 s (96 k-points, 7 steps) and 41 s (192 k-points, 4 steps) on 16 vCPUs (Intel Xeon).", "r²SCAN+rVV10 single point with band energies (12 atoms, 108 k-points, bands at 178 k-points): 27 s on 16 vCPUs (Intel Xeon).", "Together these used 32 vCPU-minutes."]}}